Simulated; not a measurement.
{"material": "amorphous In₃₉Zn₃₆Sn₂₅ oxide", "nominal_atomic_percent": {"In": 15.95, "O": 59.1, "Sn": 10.22, "Zn": 14.72}, "how_its_cells_were_made": "The learned potential PET-MAD-S 1.6 cooled 6 melts of about 100 atoms (starting temperature 3400 to 4000 K) at 75 to 88 K/ps, with its pressure corrected to DFT's, to 45% of their starting temperature, and then to 300 K in a few ps. VASP, in r²SCAN+rVV10 without spin, then relaxed each glass's atoms and volume at 0 K. Springs kept the hot anions from pairing. So fast a quench leaves more disorder than a real glass has, and the composition may really crystallise or unmix.", "cell": "Number 5 of 6. One cell's values scatter about the glass's.", "atoms_in_the_cell": {"In": 16, "O": 59, "Sn": 10, "Zn": 15}, "structure": {"method": "A learned potential's quench, last relaxed in r²SCAN+rVV10 by our DFT code.", "cubic_cell_side_angstrom": 10.78, "positions_angstrom": {"In": [[10.75, 1.49, 1.63], [10.62, 6.0, 9.59], [0.46, 6.35, 2.42], [6.59, 7.91, 4.26], [6.11, 6.18, 10.14], [9.6, 0.91, 5.44], [5.13, 0.33, 6.34], [3.73, 7.33, 2.24], [6.4, 9.26, 0.67], [2.84, 5.84, 8.18], [3.63, 8.05, 5.56], [9.45, 9.48, 2.87], [5.06, 3.35, 8.54], [4.61, 10.37, 3.04], [3.54, 9.04, 9.39], [7.35, 1.26, 0.54]], "O": [[5.14, 5.95, 1.39], [0.14, 0.35, 3.56], [1.97, 9.06, 5.97], [7.07, 7.46, 6.32], [5.22, 9.28, 5.15], [3.02, 1.11, 5.54], [1.65, 2.51, 0.86], [10.57, 3.38, 2.7], [1.08, 7.16, 7.9], [9.44, 9.63, 8.03], [5.5, 8.24, 9.73], [8.68, 4.45, 6.22], [2.56, 3.57, 4.35], [10.73, 2.79, 5.47], [10.52, 5.68, 4.26], [6.79, 10.1, 7.27], [5.54, 0.94, 4.32], [8.87, 6.85, 8.65], [9.75, 4.09, 9.15], [8.0, 4.81, 2.96], [5.66, 2.32, 6.84], [10.64, 8.02, 10.35], [4.72, 6.69, 4.24], [5.27, 3.95, 4.03], [8.24, 2.32, 4.56], [8.3, 7.72, 3.16], [7.69, 7.61, 0.26], [9.98, 5.68, 0.93], [2.74, 7.86, 0.36], [2.92, 9.17, 3.52], [5.28, 0.33, 0.94], [10.39, 10.38, 0.9], [6.74, 2.16, 9.49], [8.78, 1.81, 7.3], [4.24, 3.38, 1.31], [7.74, 10.5, 2.06], [2.34, 6.38, 5.25], [7.72, 10.24, 10.05], [1.19, 2.32, 8.01], [2.38, 5.58, 2.2], [4.01, 7.58, 7.63], [5.46, 8.57, 2.39], [0.77, 4.76, 7.05], [1.53, 9.81, 8.99], [2.73, 10.5, 0.3], [10.19, 8.06, 5.96], [4.01, 10.55, 8.01], [1.72, 5.09, 9.89], [3.15, 1.13, 2.74], [3.48, 2.21, 9.56], [9.2, 2.24, 0.47], [7.25, 4.69, 0.44], [8.45, 10.11, 4.72], [4.33, 5.14, 9.56], [3.69, 4.39, 6.87], [0.49, 0.14, 6.3], [6.71, 4.89, 8.44], [6.79, 2.4, 2.14], [0.47, 8.37, 2.37]], "Sn": [[9.39, 3.98, 4.27], [6.03, 4.19, 2.12], [1.77, 10.57, 4.63], [3.83, 5.0, 4.95], [0.48, 6.4, 6.0], [3.57, 1.52, 0.74], [1.17, 9.21, 0.54], [10.2, 3.28, 7.41], [0.52, 9.16, 7.38], [8.87, 8.61, 9.66]], "Zn": [[1.65, 3.16, 9.73], [8.28, 6.45, 1.73], [2.42, 0.8, 8.35], [7.91, 3.72, 9.56], [8.36, 9.02, 6.38], [7.31, 2.92, 6.22], [1.82, 3.62, 2.56], [5.86, 8.41, 7.67], [3.33, 4.97, 0.46], [9.1, 3.96, 1.26], [1.93, 2.77, 6.09], [7.57, 0.66, 8.4], [4.12, 2.26, 4.05], [7.84, 5.94, 7.24], [7.26, 1.02, 3.48]]}}, "density": {"method": "The volume that VASP's r²SCAN+rVV10 gave after the learned potential's quench.", "known_error": "It was 4% from the measured density (root mean square) in 45 oxide glasses and dense films.", "g_per_cm3": 6.56}, "thermal_conductivity": {"method": "Calculated by the harmonic theory of Allen and Feldman, in r²SCAN+rVV10 without spin, by our plane-wave PAW DFT code. That relaxed the cell's atoms again at its volume, to 0.003 eV/Å, and found its force constants by perturbation theory, at 500 eV and Γ. They were interpolated to 4×4×4 wavevectors, with the long-ranged forces of the Born charges. A mode's diffusivity sums its couplings to the others by the heat flux, and we gave that sum's delta function a Gaussian's standard deviation of 0.98 meV, which is four spacings of the lower half of the modes. The modes have Bose–Einstein statistics, and the structure is frozen at every temperature. Anharmonicity, the long free paths of sound waves, any electrons' heat and a film's interfaces are left out.", "known_error": "It usually reads low, and it failed its check on films. For about 55 bulk oxide glasses at room temperature, it gave a median 0.8 of the measured value, and 0.65 to 1.1 for eight in ten. About a quarter of those were measured as diffusivities, which we multiplied by our own heat capacities. For 19 oxide and nitride films the median was 0.8 too, but that range was 0.5 to 1.6, and it predicted the changes between one laboratory's films no better than assuming none. In–Zn and In–Ga–Zn oxides read 0.45 to 0.75, and no oxide of Hf or Zr could be checked. Other temperatures are nearly unchecked, and the cold values can be much lower still, as Si₃N₄'s was at 100 K.", "at_300_k_w_per_m_k": 0.842, "along_x_y_and_z_at_300_k_w_per_m_k": [0.827, 0.906, 0.792], "by_temperature_w_per_m_k": {"100 K": 0.472, "150 K": 0.621, "200 K": 0.723, "250 K": 0.794, "300 K": 0.842, "400 K": 0.899, "500 K": 0.93, "600 K": 0.948}}, "dielectric_response": {"method": "Perturbation theory in r²SCAN+rVV10 by our DFT code, on a shifted 2×2×2 mesh, with the ions' part from the harmonic modes at Γ. One soft mode can dominate that part in a cell.", "known_error": "These weren't themselves checked against measurements. In 356 oxide cells both constants were a median 2% above those of a method in VASP, whose static constant erred by about 25% against measured oxides. That one was 1.6 to 1.8 times too high for five of nine films with much La or Zr, and only 0.4 to 0.6 of the four highest measured constants, those of Nb₂O₅, SrTa₂O₆, LaLuO₃ and a bismuth borate.", "electronic_dielectric_constant": 4.48, "static_dielectric_constant": 15.6, "mean_born_charges_e": {"In": 3.28, "O": -2.13, "Sn": 3.99, "Zn": 2.2}}, "run_times": ["r²SCAN+rVV10 relaxation, perturbation theory with a field and Allen–Feldman sums in our DFT code (100 atoms): 660 s on 16 vCPUs (AMD EPYC)."]}